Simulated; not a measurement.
{"formula": "CuMg2AlSe4", "space_group": "I-42m", "property": "electronic permittivity and Born charges", "method": {"name": "HSE06 perturbation theory, with the ions held, on the structure from r²SCAN", "program": "dft", "known_error": "In our tests of HSE06 on 19 crystals without moments, the electronic permittivity was typically 2% from the measured one, and at worst 35% too low."}, "notes": ["The indices and the reflectance, at normal incidence, hold well below the gap and above the vibrations, and the polarisability is by Clausius and Mossotti's relation. A single permittivity is a mean over directions, and the single index and the reflectance follow from the mean electronic permittivity. The principal indices are listed lowest first, and the birefringence is their spread.", "Tensors have x along a and y in the plane of a and b, and a Born tensor is that of the atom at its site's listed position, with a row for each direction of the field.", "The structure's stability wasn't tested in HSE06.", "The remaining notes are on the crystal's structure and ground state.", "r²SCAN puts Cu's and Ag's filled d levels too high, so such a compound's gap is typically 0.6 to 1.1 eV too narrow, and can close."], "structure": {"cell": {"a": 5.767, "c": 11.493}, "sites": [["Cu", "2a", 0, 0, 0], ["Mg", "4d", 0, 0.5, 0.25], ["Al", "2b", 0, 0, 0.5], ["Se", "8i", 0.2457, 0.2457, 0.3844]], "relaxed_in": "r²SCAN", "starting_structure": "a calculated one from the Alexandria database"}, "values": {"electronic_permittivity": 5.14, "refractive_index": 2.27, "principal_refractive_indices": [2.237, 2.281, 2.281], "birefringence": 0.044, "reflectance_below_the_gap": 0.15, "electronic_polarisability_Å3_per_formula_unit": 26.4, "electronic_permittivity_tensor": [[5.2, 0, 0], [0, 5.2, 0], [0, 0, 5.01]], "born_charges_e": [{"site": "Cu", "mean": 0.91, "tensor": [[1.02, 0, 0], [0, 1.02, 0], [0, 0, 0.68]]}, {"site": "Mg", "mean": 1.93, "tensor": [[1.8, 0.11, 0], [-0.11, 1.8, 0], [0, 0, 2.19]]}, {"site": "Al", "mean": 2.45, "tensor": [[2.59, 0, 0], [0, 2.59, 0], [0, 0, 2.17]]}, {"site": "Se", "mean": -1.8, "tensor": [[-1.8, -0.14, 0.31], [-0.14, -1.8, 0.31], [0.23, 0.23, -1.81]]}]}, "ground_state": {"method": "r²SCAN", "program": "dft", "energy_above_hull_meV_per_atom": 18, "magnetic_order": "none"}, "run_times": {"this_property": ["HSE06 single point (8 atoms, 3×3×3 k-mesh): 11 s on 16 vCPUs (AMD EPYC).", "HSE06 DFPT permittivity and Born charges with their ground state (8 atoms, 3×3×3 k-mesh, 4×4×4 k-mesh for the field's response in a reduced basis, 2×2×2 k-mesh for the exact exchange in that response): 5.0 min on 32 vCPUs (AMD EPYC).", "Together these used 2.7 vCPU-hours."]}}